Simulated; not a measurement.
{"formula": "Ca2GeSiN4", "space_group": "I-4", "property": "second-order optical susceptibility", "method": {"name": "r²SCAN perturbation theory to third order, for the electrons at low frequency with the ions held", "program": "The DFT code, with our own scripts for the figures over directions", "known_error": "In our tests on 17 crystals with gaps over 1.5 eV in r²SCAN, a main entry was typically 15% from the one measured with infrared light and at worst 3 times it, in NaNO₂, and small entries were far rougher."}, "notes": ["The response has local fields but no excitons, and keeps r²SCAN's own gap, which is about 4.3 eV on its k-mesh, though a mesh can miss the band edges.", "d is half of χ⁽²⁾, in Voigt's notation with x, y and z along a, b and c. Symmetry, and Kleinman's at low frequency, gives the entries that aren't listed, and all change sign in the inverted crystal.", "A powder's d is Kurtz and Perry's root mean square over orientations, which ignores phase matching. The largest d is a size, without its sign.", "Miller's ratio is the powder's d over the cube of the mean linear susceptibility.", "The remaining notes are on the crystal's structure and ground state.", "The gap in r²SCAN is typically 20 to 30% too narrow, by our tests."], "caution": "The crystal's structure or ground state is in some doubt; see the notes after the results.", "values": {"powder_d_pm_per_V": 6.34, "largest_d_with_pump_and_harmonic_polarised_alike_pm_per_V": 8.66, "light_polarised_for_that_d": "at θ = 55° from z and φ = −37° from x", "d_pm_per_V": {"d14": 7.19, "d31": -2.12}, "refractive_indices_for_light_polarised": {"across c": 2.233, "along c": 2.181}, "miller_ratio_pm_per_V": 0.106}, "structure": {"cell": {"a": 5.327, "c": 7.068}, "sites": [["Ca", "2a", 0, 0, 0], ["Ca", "2c", 0, 0.5, 0.25], ["Ge", "2b", 0, 0, 0.5], ["Si", "2d", 0, 0.5, 0.75], ["N", "8g", 0.1591, 0.2599, 0.6295]], "relaxed_in": "r²SCAN", "starting_structure": "a calculated one from the Open Quantum Materials Database"}, "ground_state": {"method": "r²SCAN", "program": "dft", "energy_above_hull_meV_per_atom": 16, "magnetic_order": "none"}, "notes_on_the_results": {"notes": ["The remaining notes are on the crystal's structure and ground state.", "The crystal lies 16 meV per atom above another structure of this formula, one from our own calculations in space group Pc."]}, "run_times": {"this_property": ["r²SCAN DFPT Raman tensors and χ⁽²⁾ with their ground state (8 atoms, 3×3×3 k-mesh, 4×4×4 k-mesh for the density and further k-points of its own for the field's response): 23 s on 16 vCPUs (AMD EPYC)."]}}